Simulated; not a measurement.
{"formula": "Rb2SnBr6", "space_group": "Fm-3m", "property": "relaxed structure and ground state", "method": {"name": "r²SCAN+rVV10", "program": "dft", "spin_orbit_shift_from": {"band gap": "r²SCAN+rVV10+SOC", "formation energy": "r²SCAN+rVV10+SOC"}, "in_general": "The crystal is relaxed with density functional theory in a plane-wave PAW code, using r²SCAN+rVV10, with spin. That is r²SCAN, a meta-GGA functional, with the nonlocal rVV10 term for dispersion forces. DFT starts from a learned potential's guess (PET-MAD or PET-OMat) where that lies near the starting structure, and from the starting structure too where the guess goes far. A few collinear magnetic orders are tried wherever a moment survives, and the relaxation keeps the starting symmetry unless such an order lowers it. All this is at 0 K, for perfectly ordered crystals, without zero-point energy, spin–orbit coupling or a Hubbard U."}, "structure": {"cell": {"a": 10.588}, "sites": [["Rb", "8c", 0.25, 0.25, 0.25], ["Sn", "4a", 0, 0, 0], ["Br", "24e", 0.2468, 0, 0]], "relaxed_in": "r²SCAN+rVV10", "starting_structure": "a calculated one from the Materials Project", "before_relaxation": {"space_group": "Fm-3m", "cell": {"a": 10.782}, "sites": [["Rb", "8c", 0.25, 0.25, 0.25], ["Sn", "4a", 0, 0, 0], ["Br", "24e", 0.2432, 0, 0]]}}, "values": {"volume_Å3_per_atom": 32.97, "density_g_per_cm3": 4.3, "formation_energy_eV_per_atom": -1.399, "cohesive_energy_eV_per_atom": 2.96, "band_gap_eV": 1.55, "least_direct_gap_eV": 1.55, "formation_energy_with_spin_orbit_eV_per_atom": -1.395, "band_gap_with_spin_orbit_eV": 1.46, "magnetic_order": "none"}, "notes_on_the_results": {"notes": ["Relaxed Rb₂SnBr₆: space group Fm-3m, 9 atoms in the primitive cell, 32.97 Å³ per atom, 4.30 g/cm³", "Neighbours: Rb has 12 Br at 3.74 Å [RbBr₁₂ cuboctahedron]. Sn has 6 Br at 2.61 Å [SnBr₆ octahedron]. Br has 1 Sn at 2.61 Å and 4 Rb at 3.74 Å.", "Formation energy: −1.399 eV per atom, from bcc Rb (space group Im-3m), grey Sn (space group Fd-3m) and solid Br₂ (space group Cmce).", "Magnetism: no moments survive from a start with parallel spins.", "Band gap (r²SCAN+rVV10): 1.55 eV, direct, at Γ.", "Band gap in r²SCAN+rVV10, with spin–orbit coupling: 1.46 eV, against 1.55 eV without it. With it the gap is direct, or nearly so.", "In r²SCAN+rVV10 the coupling raises the formation energy by 0.004 eV per atom, to −1.395."]}, "run_times": {"this_calculation": ["r²SCAN+rVV10 single point, 3 runs (9 atoms): from 3 s (3×3×3 k-mesh) to 5 s (5×5×5 k-mesh) on 4 vCPUs (AMD EPYC 9R45), summing to 12 s.", "r²SCAN+rVV10 relaxation (9 atoms, 3×3×3 k-mesh, 5 steps): 8 s on 4 vCPUs (Intel Xeon Platinum 8488C).", "r²SCAN+rVV10 single point with band energies, 2 runs (9 atoms, 3×3×3 k-mesh): 9 s (bands at 20 k-points) and 14 s (bands at 2 k-points) on 4 vCPUs.", "r²SCAN+rVV10+SOC single point with band energies (9 atoms, 3×3×3 k-mesh, bands at 6 k-points): 8 s on 4 vCPUs (Intel Xeon 6975P-C).", "Together these used 3.4 vCPU-minutes."]}}